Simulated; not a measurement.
{"formula": "CrRuRh2", "space_group": "I4/mmm", "property": "orbital make-up of the electronic states", "method": {"name": "r²SCAN, with Löwdin's projections of the states", "program": "our DFT code", "known_error": "In our tests on 61 crystals, our DFT code and VASP agreed within 0.05 eV on a centre and 1 point on a share nine times in ten, but another choice of orbitals often changes a share by 10 to 60% of itself, and typically moves a centre by 0.1 eV, or by 0.3 for an early metal's d and 0.7 for a metal's p."}, "notes": ["Our DFT code projects the states on free atoms' orbitals, made orthogonal by Löwdin's method, and our own script averages over energy, so counts and shares are approximate.", "A shell's centre is the mean energy of the middle 80% of its filled states, over all its element's atoms, and its marks are the means around their 10% and 90% points. Its count includes its share of the bonds, so a formally empty shell has one too.", "Energies are from the Fermi level, and states are counted down to −12 eV, or −17 for Cr 3d. A shell may have gaps between its marks, so its centre is a mean and needn't be a level. Weight in a distant band can pull a mark far out, and the centre too.", "Densities of states are of both spins, and are converged to about 5%, except beside narrow peaks and in dips. Those at the Fermi level are averaged over about 0.1 eV, so beside a steep edge they take in its tail.", "The rest of the states lies in shells that aren't named, such as most elements' outer s, or in no orbital, as between the atoms. Most metals' empty p shells aren't projected on, so their neighbours' counts and shares take in part of that weight.", "The remaining notes are on the crystal's structure and ground state.", "r²SCAN puts the magnetic metals Cr, Fe and Co too low in energy beside many of their compounds, so one that has been made can seem unstable, most of all where that element is among its competing phases.", "r²SCAN can give a metal moments that are too large, or that the real one lacks, and can choose the wrong order."], "caution": "The crystal's structure or ground state is in some doubt; see the notes after the results.", "values": {"filled_shells": {"Cr 3d": {"electrons_per_atom": 4.9, "centre_eV": -2.24, "lower_mark_eV": -4.9, "upper_mark_eV": -0.6}, "Ru 4d": {"electrons_per_atom": 7.1, "centre_eV": -3.15, "lower_mark_eV": -5.3, "upper_mark_eV": -0.8}, "Rh 4d": {"electrons_per_atom": 8.2, "centre_eV": -3.16, "lower_mark_eV": -5.3, "upper_mark_eV": -0.9}}, "states_at_the_fermi_level_per_eV_per_atom": 0.65, "mean_states_per_eV_per_atom_in_ranges_from_the_fermi_level": {"−1.5 to 0 eV": 1.2, "−0.3 to 0 eV": 0.66, "0 to 0.3 eV": 0.76, "0 to 1.5 eV": 1.01}, "shares_at_the_fermi_level_percent": {"Rh 4d": 38, "Ru 4d": 31, "Cr 3d": 23, "the rest": 8}, "states_at_the_fermi_level_per_eV_per_atom_of_its_element": {"Cr 3d": 0.59, "Ru 4d": 0.81, "Rh 4d": 0.49}}, "structure": {"cell": {"a": 3.782, "c": 7.594}, "sites": [["Cr", "2a", 0, 0, 0], ["Ru", "2b", 0, 0, 0.5], ["Rh", "4d", 0, 0.5, 0.25]], "relaxed_in": "r²SCAN", "starting_structure": "a calculated one from the Alexandria database"}, "ground_state": {"method": "r²SCAN", "program": "our DFT code", "energy_above_hull_meV_per_atom": 43, "magnetic_order": "antiferromagnetic"}, "notes_on_the_results": {"notes": ["Within 1.5 eV of the Fermi level the density of states, per eV and atom and averaged over about 0.1 eV, is highest (1.68) at −1.20 eV. Within 1.5 eV of the Fermi level it is lowest (0.63) at +1.35 eV.", "The remaining notes are on the crystal's structure and ground state.", "The ground state leaves out spin–orbit coupling, which is strong on Ru, and can change or remove the moments, and with them the order and any gap."]}, "run_times": {"this_property": ["Our DFT code, r²SCAN single point with density of states (8 atoms, 405 k-points, 2,601-point k-mesh for the density of states, spin-polarised): 23 s on 16 vCPUs (Intel Xeon)."]}}